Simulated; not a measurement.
{"formula": "CaGe3Cl8", "space_group": "Cm", "property": "effective masses", "method": {"name": "r²SCAN+rVV10 without spin–orbit coupling or phonons, as the bare bands' conductivity masses, averaged over each edge's carriers at 300 K", "program": "The DFT code and BoltzTraP2 26.3.1", "known_error": "In our tests against HSE06 with spin–orbit coupling, r²SCAN's mean masses were 8% off for the electrons of 12 semiconductors and 13% off for the holes of nine, which were mostly too light."}, "notes": ["A carrier's mass is the harmonic mean over directions.", "The distance to the next band is the least at one k-point, among the states within 0.1 eV of the edge.", "Values are capped at 50 mₑ. A heavier mass is only rough, and the interpolation's noise can make it far too light.", "Coordinates of k are in the reciprocal axes of the conventional cell.", "The remaining notes are on the crystal's structure and ground state.", "The gap of a halide in r²SCAN+rVV10 is typically 25 to 35% too narrow, by our tests."], "values": {"electron_mass_mₑ": 0.44, "electron_masses_by_direction_mₑ": {"along b": 0.15, "at 20° from [10−1]": 18, "at 14° from [101]": 20}, "electron_density_of_states_mass_mₑ": 2.7, "effective_density_of_conduction_states_at_300_K_per_cm3": 1.1e+20, "conduction_bottom_at": "zone-boundary point k = (0.5, 0.5, −0.5)", "distance_to_the_next_conduction_band_eV": 0.1, "hole_mass_mₑ": 0.59, "hole_masses_by_direction_mₑ": {"along b": 0.21, "along c": 2.8, "normal to the bc plane": "over 50"}, "hole_density_of_states_mass_mₑ": 2.6, "effective_density_of_valence_states_at_300_K_per_cm3": 1e+20, "valence_top_at": "zone-boundary point k = (0.5, 0.5, 0)", "distance_to_the_next_valence_band_eV": 0.27}, "structure": {"cell": {"a": 16.191, "b": 5.351, "c": 9.127, "beta": 115.84}, "sites": [["Ca", "2a", 0, 0, 0], ["Ge", "2a", 0.1026, 0, 0.5669], ["Ge", "2a", 0.3138, 0, 0.0145], ["Ge", "2a", 0.4376, 0, 0.6219], ["Cl", "2a", 0.1172, 0, 0.3261], ["Cl", "2a", 0.1547, 0, 0.9457], ["Cl", "2a", 0.2667, 0, 0.7083], ["Cl", "2a", 0.3489, 0, 0.3507], ["Cl", "2a", 0.4984, 0, 1.0152], ["Cl", "2a", 0.5865, 0, 0.5942], ["Cl", "2a", 0.8357, 0, 0.0177], ["Cl", "2a", 0.9233, 0, 0.6619]], "relaxed_in": "r²SCAN+rVV10", "starting_structure": "a calculated one from the Alexandria database"}, "ground_state": {"method": "r²SCAN+rVV10", "program": "dft", "energy_above_hull_meV_per_atom": 100, "magnetic_order": "none"}, "notes_on_the_results": {"notes": ["Holes, whose edge lies at the zone-boundary point k = (0.5, 0.5, 0): 0.21 mₑ along b, 2.84 along c and 2300 normal to the bc plane, with a harmonic mean of 0.59. Their density-of-states mass, with all bands and valleys, is 2.56 mₑ. At the edge's own wavevector, the next band lies 0.39 eV lower. Among the states within 0.1 eV of the edge, that vertical distance falls to about 0.27 eV."]}, "run_times": {"this_property": ["r²SCAN+rVV10 single point with band energies, 6 runs (12 atoms, 36 k-points): from 10 s (bands at 138 k-points) to 45 s (bands at 265 k-points) on 16 vCPUs, summing to 2.7 min.", "r²SCAN+rVV10 single point with band energies (12 atoms, 36 k-points, bands at 1 k-point): 13 s on 4 vCPUs (Intel Xeon).", "BoltzTraP2, band interpolation and Boltzmann transport (12 atoms, 6 bands, 589 irreducible k-points): 25 s on 4 vCPUs (Intel Xeon).", "Together these used 46 vCPU-minutes."]}}